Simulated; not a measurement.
{"formula": "CrU2N3", "space_group": "Immm", "property": "relaxed structure and formation energy", "method": {"name": "r²SCAN", "program": "dft", "known_error": "On compounds of Pa to Cm in our tests, with or without rVV10, it missed over 50 measured formation enthalpies by 0.07 to 0.08 eV per atom and 147 volumes by 2.2% on average."}, "notes": ["A learned potential took the relaxation's first steps, and DFT finished it. No distortion of lower symmetry was looked for, except any that an order of spins or orbitals brings, so the crystal may be unstable against one.", "The values with spin–orbit coupling rest on a further run, with no atom moved and the spins started along c. All the others leave it out. With Pa to Cm we haven't tested the coupling's effect on the formation energy, which can differ much between functionals.", "The hull is built from a list of measured and predicted phases of these elements, in the same method. Most of those were relaxed by a learned potential and then loosely by DFT, which in a few left the potential's cell as it was.", "In our tests the cohesive energies of 22 transition metals missed by 0.4 eV per atom on average, and a compound carries its elements' errors in proportion.", "In our tests the cohesive energies of Th to Cm missed by up to 1 eV per atom.", "The states at the Fermi level are averaged over about 0.1 eV.", "A label such as N1 counts that element's sites, in the structure's order.", "Our list of phases has no other structure of this formula, so none was compared.", "A partly filled 5f shell has several states in r²SCAN, and a calculation can end in one that is up to 0.1 eV per atom above the lowest, with another gap and another ranking of the magnetic orders. In our tests, r²SCAN's volumes for metals with moments on uranium ran from 4% too small to 7% too large. In our tests against measurement, r²SCAN bound U₂N₃ too strongly, by 0.12 to 0.15 eV per atom, though it had UN's formation energy right.", "The moments on uranium are the spins alone, without the orbital moment, which opposes the spin and is usually as large or larger. The real moments on uranium, and their order, may be quite different, and in many such metals they vanish.", "Uranium has no stable isotope, so this crystal is radioactive.", "DFT can miss strong correlation in the 5f bands of uranium, so the real states at the Fermi level may be quite different.", "r²SCAN can give a metal moments that are too large, or that the real one lacks, and can choose the wrong order.", "r²SCAN puts the magnetic metals Cr, Fe and Co too low in energy beside many of their compounds, so this crystal's energy above the hull may be too high."], "caution": "Some of these results are doubtful; see the notes after them.", "structure": {"cell": {"a": 3.329, "b": 3.798, "c": 12.313}, "sites": [["Cr", "2a", 0, 0, 0], ["U", "4i", 0, 0, 0.3536], ["N", "2d", 0.5, 0, 0.5], ["N", "4i", 0, 0, 0.168]], "relaxed_in": "r²SCAN", "before_relaxation": {"source": "a calculated one from the Materials Project", "space_group": "Immm", "cell": {"a": 3.335, "b": 3.785, "c": 12.297}, "sites": [["Cr", "2a", 0, 0, 0], ["U", "4i", 0, 0, 0.3542], ["N", "2d", 0.5, 0, 0.5], ["N", "4i", 0, 0, 0.1696]]}}, "values": {"formation_energy_eV_per_atom": -1.364, "energy_above_hull_meV_per_atom": 27, "cohesive_energy_eV_per_atom": 6.16, "band_gap_eV": 0.0, "states_at_fermi_level_per_eV_per_atom": 0.69, "unenhanced_sommerfeld_coefficient_mJ_per_K2_per_mol_of_atoms": 1.63, "density_g_per_cm3": 12.16, "volume_Å3_per_atom": 12.97, "magnetic_order": "antiferromagnetic", "kind_of_order_is_decided_in_this_method": false, "net_moment_μB_per_formula_unit": 0.0, "formation_energy_with_spin_orbit_eV_per_atom": -1.395, "band_gap_with_spin_orbit_eV": 0.0, "states_at_fermi_level_with_spin_orbit_per_eV_per_atom": 0.75, "dimensions_of_bonding": 3, "is_polar": false, "nearest_neighbours_Å": {"Cr–N": 1.9, "U–N": 2.29}, "neighbours": {"Cr": "4 N (2 at 1.90 and 2 at 2.07 Å) and 8 U at 3.10 Å", "U": "7 N (1 at 2.29, 2 at 2.45 and 4 at 2.54 Å), 4 Cr at 3.10 Å and 9 U at 3.33 to 3.80 Å", "N1": "2 Cr at 1.90 Å (180° apart) and 4 U at 2.45 Å", "N2": "1 Cr at 2.07 Å and 5 U (1 at 2.29 and 4 at 2.54 Å)"}, "shortest_distances_of_other_pairs_Å": {"Cr–Cr": 3.33}, "lowest_mixture_of_other_formulas": [{"formula": "U2N3", "space_group": "Ia-3", "share_of_atoms": 0.833, "formation_energy_eV_per_atom": -1.669, "structure_is_from": "the Materials Project"}, {"formula": "Cr", "share_of_atoms": 0.167}], "energy_above_that_mixture_meV_per_atom": 27}, "notes_on_the_results": {"notes": ["The formation energy is relative to antiferromagnetic bcc Cr, α-U and N₂ molecules.", "The relaxed crystal is itself among the listed phases, one from the Materials Project, and the Materials Project or the COD lists a sample in its space group.", "The magnetic order is undecided, since the lowest states are too close to rank with confidence.", "In its magnetic order, a distortion strains the crystal by up to 0.6% and shifts atoms by up to 0.05 Å, which is averaged out in the structure that is given."]}, "run_times": {"relaxation_and_ground_state": ["r²SCAN single point, 9 runs (6 atoms): from 20 s (576 k-points, light settings) to 81 s (1,125 k-points, spin-polarised) on 4 vCPUs (AMD EPYC), summing to 6.5 min.", "r²SCAN single point, 14 runs (spin-polarised): from 19 s to 63 s (both of those: 12 atoms, 288 k-points, light settings) on 16 vCPUs (AMD EPYC), summing to 9.3 min.", "r²SCAN relaxation, 4 runs (spin-polarised): from 62 s (6 atoms, 1,125 k-points, 5 steps) to 2.2 min (12 atoms, 288 k-points, 8 steps) on 16 vCPUs (AMD EPYC), summing to 6.5 min.", "r²SCAN single point with band energies (12 atoms, 800 k-points, bands at 424 k-points, spin-polarised): 2.0 min on 16 vCPUs (AMD EPYC).", "r²SCAN single point with density of states (12 atoms, 135 k-points, 1,080-point k-mesh for the density of states, spin-polarised): 28 s on 16 vCPUs (AMD EPYC).", "r²SCAN+SOC single point with density of states (12 atoms, 135 k-points, 1,080-point k-mesh for the density of states): 7.8 min on 16 vCPUs (AMD EPYC).", "Together these used 7.4 vCPU-hours."]}}